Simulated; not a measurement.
{"formula": "SrBiO3", "space_group": "C2/m", "property": "Seebeck coefficient against doping and temperature", "of": {"carriers": "holes"}, "method": {"name": "Boltzmann equation at a constant relaxation time, on r²SCAN's bands with spin–orbit coupling", "program": "The DFT code and BoltzTraP2 26.3.1", "known_error": "In our tests on 18 doped crystals with gaps under 1 eV in r²SCAN, it missed 76 measured coefficients by 24 μV/K in the median, and nine in ten by under 100."}, "notes": ["BoltzTraP2 interpolated the bands from 601 k-points that symmetry leaves distinct, and misses further points near the edges by about 1 meV.", "The undoped values hang on the gap, and the coefficient above all on the assumption that electrons and holes have the same relaxation time. At 300 K they hold only for a perfect crystal, since a real one's defects can outnumber so few carriers. At 300 K the coefficient can be tens of μV/K off, since the sums count no state over 18 kT from the Fermi level.", "Each mass is that of one parabolic band with as many holes and the same conductivity or Seebeck coefficient. Those are of the holes alone, and count the undoped crystal's own among them.", "The values without an axis are for grains of all orientations side by side. In so low a symmetry the axes are the conductivity's principal ones, which are found anew at each doping and temperature.", "While one sign of carrier conducts, the coefficient depends on how the relaxation time changes with energy, and not on its length. The second set of values has scattering in proportion to the density of states, which in doped crystals missed measurements by more, nearly always falling short, and sometimes had the wrong sign.", "The highest power factor is sought among the dopings of 10¹⁷ to 10²¹ per cm³ that give the coefficient the carriers' own sign, and leave the Fermi level within 0.5 eV of the gap.", "Doping only moves the Fermi level in the static crystal's bands, which is crude at 10²¹ per cm³. Phonon drag and polarons are left out, and whether the crystal can be so doped or so heated isn't calculated."], "caution": "Some of these results are doubtful; see the notes after them.", "structure": {"cell": {"a": 10.366, "b": 6.044, "c": 6.062, "beta": 124.71}, "sites": [["Sr", "4i", 0.2475, 0, 0.7265], ["Bi", "2a", 0, 0, 0], ["Bi", "2d", 0, 0.5, 0.5], ["O", "4i", 0.264, 0, 0.1539], ["O", "8j", 0.0637, 0.2569, 0.3272]], "relaxed_in": "r²SCAN", "starting_structure": "a calculated one from the Alexandria database"}, "values": {"net_doping_per_cm3": [1e+18, 1e+19, 1e+20, 1e+21], "seebeck_coefficient_microvolt_per_K": {"300 K": [630, 433, 240, 67], "600 K": [371, 498, 306, 116], "900 K": [-89, 242, 336, 146]}, "seebeck_coefficient_with_scattering_by_density_of_states_microvolt_per_K": {"300 K": [570, 374, 198, 52], "600 K": [-354, 402, 278, 99], "900 K": [-308, -240, 270, 132]}, "seebeck_coefficient_by_axis_microvolt_per_K": {"best conducting": {"300 K": [629, 431, 238, 62], "600 K": [505, 495, 300, 108], "900 K": [-141, 345, 330, 137]}, "second": {"300 K": [627, 430, 236, 59], "600 K": [326, 488, 296, 103], "900 K": [61, 196, 322, 131]}, "third": {"300 K": [679, 482, 299, 132], "600 K": [55, 572, 395, 187], "900 K": [-216, 90, 402, 202]}}, "conductivity_over_relaxation_time_1e18_per_ohm_m_s": {"300 K": [0.033, 0.33, 3.3, 31], "600 K": [0.047, 0.31, 3.1, 29], "900 K": [0.44, 0.47, 2.9, 27]}, "conductivity_over_relaxation_time_by_axis_1e18_per_ohm_m_s": {"best conducting": {"300 K": [0.051, 0.51, 5.1, 46], "600 K": [0.062, 0.47, 4.6, 42], "900 K": [0.6, 0.6, 4.2, 38]}, "second": {"300 K": [0.043, 0.43, 4.3, 38], "600 K": [0.06, 0.39, 3.8, 34], "900 K": [0.45, 0.59, 3.4, 30]}, "third": {"300 K": [0.0042, 0.042, 0.43, 8.4], "600 K": [0.018, 0.075, 0.77, 11], "900 K": [0.28, 0.23, 1.1, 13]}}, "undoped_seebeck_coefficient_microvolt_per_K": {"300 K": -343, "600 K": -172, "900 K": -128}, "undoped_seebeck_coefficient_with_scattering_by_density_of_states_microvolt_per_K": {"300 K": -894, "600 K": -452, "900 K": -306}, "undoped_seebeck_coefficient_by_axis_microvolt_per_K": {"best conducting": {"300 K": -483, "600 K": -244, "900 K": -176}, "second": {"300 K": 56, "600 K": 42, "900 K": 15}, "third": {"300 K": -676, "600 K": -346, "900 K": -242}}, "undoped_conductivity_over_relaxation_time_1e18_per_ohm_m_s": {"300 K": 7.6e-05, "600 K": 0.044, "900 K": 0.46}, "undoped_conductivity_over_relaxation_time_by_axis_1e18_per_ohm_m_s": {"best conducting": {"300 K": 0.00011, "600 K": 0.063, "900 K": 0.63}, "second": {"300 K": 7.4e-05, "600 K": 0.042, "900 K": 0.45}, "third": {"300 K": 4.1e-05, "600 K": 0.026, "900 K": 0.3}}, "undoped_carriers_of_each_sign_per_cm3": {"300 K": 680000000000000.0, "600 K": 4.1e+17, "900 K": 4.6e+18}, "fermi_level_below_the_valence_band_top_eV": {"300 K": [-0.12, -0.06, 0.01, 0.13], "600 K": [-0.29, -0.18, -0.05, 0.12], "900 K": [-0.36, -0.3, -0.13, 0.09]}, "conductivity_mass_in_electron_masses": {"300 K": [0.86, 0.86, 0.87, 0.92], "600 K": [0.91, 0.91, 0.91, 0.97], "900 K": [0.97, 0.97, 0.97, 1.0]}, "seebeck_mass_in_electron_masses": {"300 K": [2.9, 2.9, 2.9, 2.3], "600 K": [2.5, 2.5, 2.5, 2.2], "900 K": [2.2, 2.2, 2.2, 1.9]}, "highest_power_factor_over_relaxation_time_1e10_W_per_m_K2_s": {"300 K": 22, "600 K": 44, "900 K": 60}, "doping_at_that_power_factor_per_cm3": {"300 K": 3e+20, "600 K": 5e+20, "900 K": 7e+20}, "seebeck_coefficient_at_that_power_factor_microvolt_per_K": {"300 K": 160, "600 K": 168, "900 K": 178}, "gap_of_these_bands_eV": 0.54}, "ground_state": {"method": "r²SCAN", "program": "dft", "energy_above_hull_meV_per_atom": 19, "magnetic_order": "none"}, "notes_on_the_results": {"notes": ["The undoped crystal's own electrons and holes change the coefficient by 10 μV/K or more up to 10¹⁸ per cm³ at 600 K and up to 10¹⁹ at 900 K, and the second set's often at heavier doping and lower temperature too. Those values, of which some even have their sign reversed, hang on the gap, and on giving electrons and holes the same relaxation time. r²SCAN usually makes a gap too narrow. HSE06 gives these bands a gap of 0.97 eV.", "The bands have a gap of 0.54 eV, against a gap of 0.61 eV without spin–orbit coupling.", "Within 0.3 eV of their top, the valence bands have maxima at a point near k = (0.01, 0.49, −0.5) (2 valleys). Here k is in the reciprocal axes of the conventional cell. Valleys with a barrier of under 15 meV between them count as one.", "The remaining notes are on the crystal's structure and ground state.", "The crystal lies 19 meV per atom above another structure of this formula, a measured one (COD 1008815) in space group P2_1/c.", "At its size, the gap in r²SCAN is typically 20 to 40% too narrow, by our tests, and can be under half the real one."]}, "run_times": {"this_property": ["r²SCAN+SOC single point with band energies, 3 runs (10 atoms, 5×5×5 k-mesh): from 21 s (bands at 76 k-points) to 36 s (bands at 268 k-points) on 16 vCPUs (AMD EPYC), summing to 86 s.", "BoltzTraP2, band interpolation and Boltzmann transport (10 atoms, 2 bands, 601 irreducible k-points): 6 s on 4 vCPUs (AMD EPYC).", "BoltzTraP2, band interpolation and search for valleys (10 atoms, 2 bands, 601 irreducible k-points): 5 s on 4 vCPUs (AMD EPYC).", "Together these used 24 vCPU-minutes."]}}